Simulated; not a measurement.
{"formula": "MnTiO3", "space_group": "R-3", "property": "the optical frequencies, with the atoms that move in each", "method": {"name": "lattice dynamics at Γ, starting from the crystal as relaxed in r²SCAN+U (U = 1.7 eV on Mn and 1.4 eV on Ti)", "program": "our DFT code", "run_in": "r²SCAN+U", "as_run": ["Our DFT code calculated the vibrations at Γ from displacements in r²SCAN+U, for the relaxed crystal, in its magnetic order."], "in_general": "The harmonic frequencies at the zone centre of the primitive cell are calculated in the ground state's own method and magnetic order, for a metal or an insulator. They leave out the longitudinal shift, anharmonicity and the rest of the zone, so they can't show that a crystal is stable. Against 15 or more crystals' measurements, r²SCAN's and HSE06's highest frequency was typically 2 or 3% off, more if soft. Our DFT code gives the force constants, or VASP the forces on displaced atoms, from which our own scripts take them. The scripts impose the crystal's symmetry and the acoustic sum rule, and find the modes."}, "notes": ["Our DFT code calculated the vibrations at Γ from displacements in r²SCAN+U, for the relaxed crystal, in its magnetic order."], "structure": {"cell": {"a": 5.143, "c": 14.29}, "sites": [["Mn", "6c", 0, 0, 0.1408], ["Ti", "6c", 0, 0, 0.3525], ["O", "18f", 0.015, 0.3775, 0.9227]], "relaxed_in": "r²SCAN+U (U = 1.7 eV on Mn and 1.4 eV on Ti)", "starting_structure": "a measured one from the Crystallography Open Database"}, "values": {"lowest_optical_vibration_at_Γ_in_cm⁻¹": 164, "highest_vibration_at_Γ_without_the_longitudinal_shift_in_cm⁻¹": 676}, "notes_on_the_results": {"notes": ["Optical vibrations at Γ in cm⁻¹, each with the element that has the largest share of its kinetic energy: 164 (88% Mn), 198 (×2, 89% Mn), 210 (×2, 59% Mn), 220 (54% Mn), 238 (87% Ti), 263 (×2, 91% O), 289 (×2, 72% O), 333 (×2, 53% Ti), 357 (99% O), 371 (74% O), 408 (×2, 91% O), 467 (×2, 69% O), 471 (99% O), 486 (57% O), 509 (×2, 87% O), 595 (×2, 87% O), 675 (99% O), 676 (95% O). In a polar crystal these are the transverse frequencies.", "Each element's frequency in cm⁻¹, if one of its atoms moved in every primitive cell, all in step, with the other atoms held, as a root mean square over sites and directions: Mn 196, Ti 340 and O 443. The root mean square of all the frequencies at Γ, with the three acoustic ones as zero, is 385 cm⁻¹."]}, "run_times": {"this_calculation": ["Our DFT code, r²SCAN+U finite-difference Γ-point phonons with their ground state (10 atoms, 162 k-points, spin-polarised): 2.8 min on 16 vCPUs (AMD EPYC)."]}}